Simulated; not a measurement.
{"formula": "Yb(SeO3)Cl", "space_group": "Pnma", "property": "orbital make-up of the electronic states", "method": {"name": "r²SCAN, with Löwdin's projections of the states", "program": "our DFT code", "known_error": "In our tests on 61 crystals, our DFT code and VASP agreed within 0.05 eV on a centre and 1 point on a share nine times in ten, but another choice of orbitals often changes a share by 10 to 60% of itself, and typically moves a centre by 0.1 eV, or by 0.3 for an early metal's d and 0.7 for a metal's p."}, "notes": ["Our DFT code projects the states on free atoms' orbitals, made orthogonal by Löwdin's method, and our own script averages over energy, so counts and shares are approximate.", "A shell's centre is the mean energy of the middle 80% of its filled states, over all its element's atoms, and its marks are the means around their 10% and 90% points. Its count includes its share of the bonds, so a formally empty shell has one too.", "What a shell has below the lowest energy that is counted, as in the 2s bands of N, O and F, is left out, so its count can be short.", "Energies are from the valence-band top, and states are counted down to −12 eV. A shell may have gaps between its marks, so its centre is a mean and needn't be a level. Weight in a distant band can pull a mark far out, and the centre too.", "The shares of the highest filled and the lowest empty state are means over any states that are degenerate with them. Those within 0.3 eV can differ, since a flatter band nearby can outweigh that state.", "The rest of the states lies in shells that aren't named, such as most elements' outer s, or in no orbital, as between the atoms. Most metals' empty p shells aren't projected on, so their neighbours' counts and shares take in part of that weight.", "The d shell of Yb is wide enough to take in part of the neighbours' states, so its weight in the filled states can be too high.", "These states are calculated without spin–orbit coupling, which would split Se 4p and Yb 4f.", "The remaining notes are on the crystal's structure and ground state.", "r²SCAN binds trivalent Yb too weakly, by about 0.6 eV for each Yb atom beyond its usual error, and divalent YbCl₂ by 0.4, in our tests against measurement. It also puts Yb's filled 4f levels too high, which narrows the gap of a compound of divalent Yb or closes it.", "Beside the open 4f shell of trivalent Ce, Eu or Yb, the gap in r²SCAN usually opens at the 4f levels, and was 4 to 8 times too narrow in our tests on five oxides.", "r²SCAN can choose the wrong magnetic order, or give one to a crystal that really has none."], "caution": "The crystal's structure or ground state is in some doubt; see the notes after the results.", "structure": {"cell": {"a": 7.223, "b": 6.862, "c": 8.682}, "sites": [["Yb", "4c", 0.1023, 0.25, 0.0402], ["Se", "4c", 0.2118, 0.25, 0.6355], ["Cl", "4c", 0.4359, 0.25, 0.1849], ["O", "4c", 0.2537, 0.25, 0.8251], ["O", "8d", 0.1386, 0.5723, 0.0707]], "relaxed_in": "r²SCAN", "starting_structure": "a calculated one from the Materials Project"}, "values": {"filled_shells": {"Yb 5d": {"electrons_per_atom": 1.2, "centre_eV": -2.79, "lower_mark_eV": -6.0, "upper_mark_eV": -0.9}, "Yb 4f": {"electrons_per_atom": 13.0, "centre_eV": -1.46, "lower_mark_eV": -2.5, "upper_mark_eV": -0.4}, "Se 4p": {"electrons_per_atom": 2.1, "centre_eV": -4.67, "lower_mark_eV": -5.9, "upper_mark_eV": -0.9}, "Cl 3p": {"electrons_per_atom": 5.5, "centre_eV": -1.32, "lower_mark_eV": -2.6, "upper_mark_eV": -0.4}, "O 2p": {"electrons_per_atom": 4.9, "centre_eV": -2.57, "lower_mark_eV": -5.9, "upper_mark_eV": -0.6}}, "shares_within_0.3_eV_of_the_valence_band_top_percent": {"O 2p": 38, "Yb 4f": 33, "Cl 3p": 17, "Se 4p": 5, "Yb 5d": 1, "the rest": 6}, "shares_within_0.3_eV_of_the_conduction_band_bottom_percent": {"Yb 4f": 91, "O 2p": 5, "Cl 3p": 2, "the rest": 1}, "shares_of_the_highest_filled_state_percent": {"O 2p": 46, "Yb 4f": 22, "Cl 3p": 17, "Se 4p": 7, "Yb 5d": 1, "the rest": 7}, "shares_of_the_lowest_empty_state_percent": {"Yb 4f": 93, "O 2p": 4, "Cl 3p": 2, "the rest": 1}}, "ground_state": {"method": "r²SCAN", "program": "our DFT code", "energy_above_hull_meV_per_atom": 0, "magnetic_order": "antiferromagnetic", "kind_of_order_is_decided_in_this_method": false}, "notes_on_the_results": {"notes": ["The remaining notes are on the crystal's structure and ground state.", "The crystal's relaxation moved far from the starting structure.", "The magnetic order is undecided, since the states that were compared may fill their orbitals differently.", "In its magnetic order, a distortion strains the crystal by up to 0.7% and shifts atoms by up to 0.04 Å, which is averaged out in the structure that is given."]}, "run_times": {"this_property": ["Our DFT code, r²SCAN single point with density of states (48 atoms, 48 k-points, 224-point k-mesh for the density of states, spin-polarised): 21 min on 32 vCPUs (Intel Xeon)."]}}